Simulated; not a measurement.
{"formula": "NaTbSi2O6", "space_group": "P-1", "property": "effective masses", "method": {"name": "r²SCAN without spin–orbit coupling or phonons, as the bare bands' conductivity masses, averaged over each edge's carriers at 300 K", "program": "Our DFT code and BoltzTraP2 26.3.1"}, "notes": ["A carrier's mass is the harmonic mean over directions.", "The distance to the next band is the least at one k-point, among the states within 0.1 eV of the edge.", "Real 4f levels, which are left out, can lie within the gap, and then take the place of a band edge.", "Values are capped at 50 mₑ. A heavier mass is only rough, and the interpolation's noise can make it far too light.", "Coordinates of k are in the reciprocal axes of the conventional cell.", "The remaining notes are on the crystal's structure and ground state.", "Tb is calculated as trivalent, with its 4f electrons held in the core, so their moment and levels are left out. Its PAW file is pslibrary's, regenerated with an added f projector that was set by agreement with VASP.", "Tb's filled 4f level can really lie above the anions' bands, and narrow the gap greatly.", "The gap in r²SCAN is usually too narrow, unless a real 4f level lies inside it."], "caution": "Some of these results are doubtful; see the notes after them.", "structure": {"cell": {"a": 5.488, "b": 9.358, "c": 9.696, "alpha": 117.31, "beta": 97.05, "gamma": 100.05}, "sites": [["Na", "1a", 0, 0, 0], ["Na", "2i", 0.1677, 0.6036, 0.9372], ["Tb", "1g", 0, 0.5, 0.5], ["Tb", "2i", 0.3204, 0.7773, 0.3652], ["Si", "2i", 0.1062, 0.1177, 0.3657], ["Si", "2i", 0.227, 0.24, 0.8755], ["Si", "2i", 0.3946, 0.3614, 0.2507], ["O", "2i", 0.0188, 0.3233, 0.8347], ["O", "2i", 0.0329, 0.7565, 0.5158], ["O", "2i", 0.1053, 0.0365, 0.7883], ["O", "2i", 0.2456, 0.2887, 0.0643], ["O", "2i", 0.2609, 0.2115, 0.2829], ["O", "2i", 0.2988, 0.0504, 0.4465], ["O", "2i", 0.3063, 0.6134, 0.7272], ["O", "2i", 0.3037, 0.5258, 0.3601], ["O", "2i", 0.4978, 0.284, 0.8412]], "relaxed_in": "r²SCAN", "starting_structure": "a calculated one from the Materials Project"}, "values": {"electron_mass_mₑ": 0.57, "electron_masses_by_direction_mₑ": {"at 21° from [1−1−1]": 0.55, "at 16° from [11−1]": 0.56, "at 25° from [101]": 0.58}, "electron_density_of_states_mass_mₑ": 0.56, "effective_density_of_conduction_states_at_300_K_per_cm3": 1e+19, "conduction_bottom_at": "Γ", "distance_to_the_next_conduction_band_eV": 1.47, "hole_mass_mₑ": 3.9, "hole_masses_by_direction_mₑ": {"along a": 1.4, "at 12° from b": 25, "at 6° from the normal to the ab plane": "over 50"}, "hole_density_of_states_mass_mₑ": 6.1, "effective_density_of_valence_states_at_300_K_per_cm3": 3.7e+20, "valence_top_at": "zone-boundary point k = (0, 0.5, 0)", "distance_to_the_next_valence_band_eV": 0.01}, "ground_state": {"method": "r²SCAN", "program": "our DFT code", "energy_above_hull_meV_per_atom": 1, "magnetic_order_without_4f_moments": "none"}, "notes_on_the_results": {"notes": ["Holes, whose edge lies at the zone-boundary point k = (0, 0.5, 0): 1.39 mₑ along a, 24.6 at 12° from b and 97 at 6° from the normal to the ab plane, with a harmonic mean of 3.89. Their density-of-states mass, with all bands and valleys, is 6.06 mₑ. At the edge's own wavevector, the next band lies 0.09 eV lower. Among the states within 0.1 eV of the edge, that vertical distance falls to about 0.01 eV."], "on_the_method": {"known_error": "We have no test on bands as narrow as its holes', whose masses depend strongly on the functional, and whose real carriers often hop as small polarons."}}, "run_times": {"this_property": ["Our DFT code, r²SCAN single point with band energies, 5 runs (30 atoms, 36 k-points): from 27 s (bands at 82 k-points) to 38 s (bands at 301 k-points) on 16 vCPUs (AMD EPYC), summing to 2.8 min.", "BoltzTraP2, band interpolation and Boltzmann transport (30 atoms, 6 bands, 555 irreducible k-points): 6 s on 4 vCPUs (Intel Xeon).", "Together these used 44 vCPU-minutes."]}}